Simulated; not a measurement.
{"formula": "InSbS", "space_group": "Cm", "property": "dielectric response", "method": {"name": "r²SCAN perturbation theory for the field, and r²SCAN+rVV10 finite displacements for the vibrations, at 0 K", "program": "dft", "known_error": "In our tests against measurements, in r²SCAN, electronic permittivities of main-group and closed-shell compounds were typically 4% too high (65 crystals), and static ones under 20 were 4% off (85, mostly measured at room temperature)."}, "notes": ["In our tests on crystals that have gaps under 1.5 eV and no Pb or Bi, the electronic permittivity was up to 40% off.", "The indices and the reflectance, at normal incidence, hold well below the gap and above the vibrations, and the polarisability is by Clausius and Mossotti's relation. A single permittivity is a mean over directions, and the single index and the reflectance follow from the mean electronic permittivity. The principal indices are listed lowest first, and the birefringence is their spread.", "Tensors have x along a and y in the plane of a and b, and a Born tensor is that of the atom at its site's listed position, with a row for each direction of the field. An element's sites are numbered in the structure's order.", "The listed frequencies are harmonic, at Γ and transverse, with each degenerate set given once. Stability away from Γ wasn't calculated.", "The static permittivity is for a cell that keeps its shape, so it leaves out any part from a piezoelectric strain.", "The values leave out spin–orbit coupling.", "The remaining notes are on the crystal's structure and ground state.", "Without spin–orbit coupling, a narrow gap in r²SCAN+rVV10 of a compound of Sb, Te, Hg or Tl can be too wide as well as too narrow."], "caution": "Some of these results are doubtful; see the notes after them.", "values": {"static_permittivity": 16.3, "electronic_permittivity": 10.4, "ionic_permittivity": 5.9, "refractive_index": 3.23, "principal_refractive_indices": [2.958, 3.265, 3.45], "birefringence": 0.492, "reflectance_below_the_gap": 0.278, "electronic_polarisability_Å3_per_formula_unit": 15.1, "static_permittivity_tensor": [[21.4, 0, 0.9], [0, 15.5, 0], [0.9, 0, 12.1]], "electronic_permittivity_tensor": [[11.8, 0, 0.47], [0, 10.7, 0], [0.47, 0, 8.82]], "born_charges_e": [{"site": "In1", "mean": 2.82, "tensor": [[3.51, 0, 0.28], [0, 2.96, 0], [0.1, 0, 2.0]]}, {"site": "In2", "mean": 2.89, "tensor": [[2.25, 0, 0.02], [0, 3.02, 0], [0.37, 0, 3.42]]}, {"site": "Sb1", "mean": -0.51, "tensor": [[-0.89, 0, 0.21], [0, 0.04, 0], [-0.34, 0, -0.66]]}, {"site": "Sb2", "mean": 0.64, "tensor": [[0.46, 0, 0.22], [0, 0.88, 0], [0.47, 0, 0.59]]}, {"site": "S1", "mean": -2.85, "tensor": [[-3.32, 0, -0.31], [0, -2.96, 0], [-0.21, 0, -2.27]]}, {"site": "S2", "mean": -3.01, "tensor": [[-2.01, 0, -0.42], [0, -3.93, 0], [-0.39, 0, -3.07]]}], "infrared_active_frequencies_cm-1": [49, 52, 62, 87, 103, 119, 157, 172, 175, 201, 230, 236, 266, 272, 296], "permittivity_that_each_adds": [0.03, 0.02, 0.21, 2.07, 0.38, 0.04, 0.0, 0.02, 0.17, 0.19, 0.89, 0.72, 0.12, 0.56, 0.47], "other_optical_frequencies_cm-1": [], "highest_polar_longitudinal_frequency_cm-1": 322}, "structure": {"cell": {"a": 12.817, "b": 4.022, "c": 7.246, "beta": 116.95}, "sites": [["In", "2a", 0, 0, 0], ["In", "2a", 0.2284, 0, 0.6379], ["Sb", "2a", 0.2304, 0, 0.0294], ["Sb", "2a", 0.8893, 0, 0.2636], ["S", "2a", 0.4455, 0, 0.7499], ["S", "2a", 0.6428, 0, 0.4222]], "relaxed_in": "r²SCAN+rVV10", "starting_structure": "a calculated one from the Alexandria database"}, "ground_state": {"method": "r²SCAN+rVV10", "program": "dft", "energy_above_hull_meV_per_atom": 70, "magnetic_order": "none"}, "notes_on_the_results": {"notes": ["Light that passes straight through the layers has indices of 3.265 and 3.435, which differ by 0.171. The least direct gap is only 1.11 eV in r²SCAN+rVV10, whose gaps are usually too narrow, so the electronic permittivity and the figures that grow with it may be too large. In our tests r²SCAN's ε∞ was 7% above measurement in GaAs, but 29% in Cu₂O, whose band edge has d states.", "For a field straight across the layers the static permittivity is 12.1. Of the 5.90 that the ions add to the mean permittivity, 2.07 comes from the vibration at 87 cm⁻¹ (kinetic energy 47% In, 42% S and 10% Sb), 0.89 from that at 230 cm⁻¹ (85% S and 15% In) and 0.72 from that at 236 cm⁻¹ (74% S and 24% In). The lowest vibration that adds 0.1 or more is at 62 cm⁻¹ (77% In and 14% S), and adds 0.21. The polar vibrations' mean frequency, weighted by what each adds and taken over inverse squares, is 117 cm⁻¹. That leaves out those under 62 cm⁻¹, which together add only 0.05.", "The lowest optical vibration's kinetic energy is 55% In and 38% Sb, and the highest one's 83% S and 17% In.", "The remaining notes are on the crystal's structure and ground state.", "The crystal lies 70 meV per atom above another structure of this formula, one from our own calculations in space group Pnma."]}, "run_times": {"this_property": ["r²SCAN+rVV10 finite-difference Γ-point phonons with their ground state (6 atoms, 160 k-points): 64 s on 16 vCPUs (AMD EPYC).", "r²SCAN DFPT permittivity and Born charges with their ground state (6 atoms, 160 k-points, further k-points of its own for the field's response): 52 s on 16 vCPUs (AMD EPYC).", "Together these used 31 vCPU-minutes."]}}